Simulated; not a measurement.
{"property": "adsorption energy", "adsorbate": "S", "adsorbate_name": "sulfur atom", "adsorbate_formula": "S", "surface": "bare anatase TiO₂(101)", "series": ["Adsorption of single atoms on bare anatase TiO₂(101), changing the element", "Adsorption of S on bare oxides, changing the oxide"], "definition": "The energy of the slab with one adsorbate, less those of the relaxed clean slab and the free adsorbate, so that a negative one means binding. It has no zero-point, thermal or spin–orbit term.", "method": "Plane-wave PAW DFT, with a dipole correction and Gaussian smearing of 0.01 eV, extrapolated to none. r²SCAN+rVV10 relaxed the slabs at a cutoff of 570 eV with the Γ point. rev-vdW-DF2, RPBE-D3, HSE06-D3 and ωB97M-V are self-consistent single points on those structures, at 510 eV (570 for ωB97M-V). D3 is the dftd3 library's, with zero damping for RPBE and Becke–Johnson damping for HSE06. The free adsorbate is in a box, at Γ. The DFT code's cutoffs are the middle of a smooth edge, and its single points have its search for lower electronic states. The slab's runs have no spin, and that with the adsorbate was tested for a magnetic state.", "slab": "The slab was cut from the bulk crystal, with 4 corrugated layers, of which the lowest is held. Its back is bare and relaxed. Its cell has 96 O and 48 Ti, and one adsorbate on one side, which is 0.86 per nm².", "search": "The learned potential PET-MAD with D3 proposed poses from 64 starts and 8 further moves. DFT took a few steps in 10 trials, starting with 0 or 2 unpaired electrons, and went on to relax 3. The search didn't look for reactions with the surface or for sites beneath it, which may lie lower. Starts were put in contact, so a barrier may lie between the gas and a structure here.", "known_errors": "Against 25 measured energies of small molecules on bare MgO, TiO₂ and ZnO, r²SCAN+rVV10 passed our check. It missed them by 0.12 eV on average (20% of their mean), always binding too strongly, and changes between like cases by 0.08 eV (23%). The other methods' errors in the energies were 9% in rev-vdW-DF2, 17% in RPBE-D3, 24% in HSE06-D3 and 19% in ωB97M-V. None of those adsorbates had S, so this case counts as unchecked. In 76 adsorptions of molecules on silicon and, less often, its oxide and nitride, mostly weak ones, the mean differences from our values corrected to CCSD(T) were 8% (0.05 eV) for r²SCAN+rVV10, 10% for rev-vdW-DF2, 12% for ωB97M-V, 15% for RPBE-D3 and 17% for HSE06-D3. In 70 random cases, two searches that were at least as thorough as this one differed by over 0.05 eV in five (by up to 1.2 eV, or about 50%), and in a sixth only one of them found a minimum with the molecule whole. So a lower structure is missed in a few per cent or more. In 25 cases, 1.3 to 2 times the area moved the energy by 0.02 eV on average (1%), and 0.19 at most. In 27 cases on nine crystalline faces, a slab half as thick again moved it by 0.01 eV on average (1%) and 0.08 at most, but on rutile TiO₂(110) the thickness moved it by up to 0.3 eV (12%).", "adsorption_energy_eV": {"r²SCAN+rVV10": -1.88, "rev-vdW-DF2": -1.98, "RPBE-D3": -1.67, "HSE06-D3": -1.94, "ωB97M-V": -1.65}, "in_r²SCAN+rVV10": {"geometry": {"about": "A bond here is a distance within 0.4 Å of the sum of two covalent radii, or 0.3 Å with H.", "binding": "It is bonded to 1 O and 1 Ti of the surface.", "bonds_to_the_surface": {"adsorbate S to surface Ti (which had bonds to 5 O)": {"ang": [2.33], "bond_index_ICOBI": [0.86]}, "adsorbate S to surface O (which had bonds to 2 Ti)": {"ang": [1.66], "bond_index_ICOBI": [0.86]}}, "height_of_its_lowest_S_over_the_outermost_O_ang": 1.39, "largest_move_in_the_slab_but_for_H_ang": {"O": 0.28}, "shortest_distance_to_its_periodic_images_ang": 10.25}, "parts_of_the_energy_eV": {"straining_the_slab": 1.03, "joining_the_two_in_those_shapes": -2.91}, "rVV10's_term_within_the_whole_eV": -0.15, "bader_charges_e": {"net_on_the_adsorbate's_atoms": 0.24, "at_its_closest_bonds_before_and_after": {"surface Ti (which had bonds to 5 O)": [2.29, 2.21], "surface O (which had bonds to 2 Ti)": [-1.04, -1.17]}}, "shift_of_the_vacuum_level_on_adsorption_eV": 0.03, "moments_muB": {"free_adsorbate": 2.0, "clean_slab": 0.0, "slab_with_the_adsorbate": 0.0, "of_which_on_the_adsorbate_by_hirshfeld": 0.0}, "vibrations": {"about": "Harmonic and unscaled. The slab is fixed but for atoms bonded to the adsorbate (unless 6.5 or more times as heavy as their partner), so some modes are partly the slab's. The zero-point change is with all of it fixed. The adsorbed list has only modes with over 12% of their kinetic energy on the adsorbate. Modes against the surface are rough, and those under 100 cm⁻¹ aren't listed.", "adsorbed_per_cm": [858], "change_of_zero_point_energy_on_adsorption_eV": 0.05}, "other_relaxed_structures": [{"binding": "It is bonded to 1 O and 1 Ti of the surface.", "closest_bonds": ["adsorbate S to surface Ti (which had bonds to 6 O), 2.54 Å", "adsorbate S to surface O (which had bonds to 3 Ti), 1.73 Å"], "energy_from_the_same_zero_eV": -1.57}, {"binding": "It has become OS (with O from the slab, bonded to the surface's Ti). Within the slab 2 Ti–O bonds opened.", "energy_from_the_same_zero_eV": -0.54}], "structure": {"about": "In Å, from the slab's nearest atom, with z along the outward normal.", "cell_ang": [[11.325, 0.0, 0.0], [0.0, 10.247, 0.0], [0.0, 0.0, 30.0]], "adsorbate": ["S 0.00 -1.10 1.24"], "nearest_atoms_of_the_slab": ["O 0.00 0.00 0.00", "Ti 0.00 -1.94 -0.93", "O -1.92 -2.32 -0.89", "O 1.92 -2.32 -0.89", "Ti 0.00 0.95 -1.62", "O 0.00 -0.81 -2.43", "O 0.00 -3.75 -1.55", "O -3.77 -0.22 -0.17", "O 3.77 -0.22 -0.17", "O -1.89 1.35 -1.57"]}}, "orbital_levels_from_the_vacuum_eV": {"about": "A thin slab's edges differ from a thick crystal's, and may be those of either face. An empty level within 1.2 eV of the vacuum is left out.", "r²SCAN+rVV10": {"clean_slab_over_the_whole_zone": {"highest_filled": -7.73, "lowest_empty": -4.96}, "free_adsorbate": {"highest_filled": -6.37, "lowest_empty": -5.07}, "clean_slab_on_the_mesh": {"highest_filled": -7.85, "lowest_empty": -4.96}, "with_the_adsorbate_on_the_mesh": {"highest_filled": -6.11, "lowest_empty": -4.98, "shares_of_those_on_the_adsorbate": [0.64, 0.0]}}, "HSE06": {"clean_slab_over_the_whole_zone": {"highest_filled": -8.46, "lowest_empty": -4.55}, "free_adsorbate": {"highest_filled": -7.0, "lowest_empty": -4.73}, "clean_slab_on_the_mesh": {"highest_filled": -8.58, "lowest_empty": -4.55}, "with_the_adsorbate_on_the_mesh": {"highest_filled": -6.57, "lowest_empty": -4.63, "shares_of_those_on_the_adsorbate": [0.68, 0.0]}}}, "runs_below": "They are those on the slab with its adsorbate, and any that ran out of memory. The references' had like inputs, and are left out with their warnings. The first steps were stopped after six on purpose, which the DFT code can call a failure.", "run_times": ["search for poses with the learned potential PET-MAD-S 1.6.0 and D3 (145 atoms): 821 s on 16 vCPUs (AMD EPYC).", "r²SCAN+rVV10 first steps from several poses in the DFT code, 3 runs (145 atoms): 277 to 1,636 s each on 8 vCPUs (AMD EPYC, Intel Xeon).", "r²SCAN+rVV10 forces at displaced structures, for vibrations, in the DFT code (145 atoms): 575 s on 8 vCPUs (AMD EPYC).", "r²SCAN+rVV10 single point, 3 runs (145 atoms): 329 to 835 s each on 8 vCPUs (AMD EPYC, Intel Xeon).", "rev-vdW-DF2 and RPBE single points (145 atoms): 140 s on 8 vCPUs (Intel Xeon).", "HSE06 single point (145 atoms): 612 s on 8 vCPUs (AMD EPYC).", "ωB97M-V single point (145 atoms): 1,987 s on 8 vCPUs (AMD EPYC)."]}